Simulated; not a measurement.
{"formula": "BiO2", "space_group": "Pnna", "property": "band gap under pressure", "method": {"name": "r²SCAN, from cells of slightly less and more volume with the shape and atoms relaxed, at 0 K", "program": "dft", "known_error": "In our tests of r²SCAN on nine mostly stiff crystals without moments, the gap's dE/d ln V was on average 1.0 eV from the measured one and its dE/dP 7 meV per GPa, though a soft crystal's error per GPa can be many times that."}, "notes": ["The slopes leave out spin–orbit coupling, which can change them.", "The remaining notes are on the crystal's structure and ground state.", "The gap in r²SCAN is typically 20 to 30% too narrow, by our tests."], "caution": "Some of these results are doubtful; see the notes after them.", "structure": {"cell": {"a": 5.805, "b": 12.079, "c": 5.096}, "sites": [["Bi", "4c", 0.25, 0, 0.2237], ["Bi", "4d", 0.6313, 0.25, 0.25], ["O", "8e", 0.0761, 0.0951, 0.9255], ["O", "8e", 0.1283, 0.6792, 0.0047]], "relaxed_in": "r²SCAN", "starting_structure": "a guess, made by putting other elements into another crystal's structure, and relaxing or resizing it with learned potentials"}, "values": {"gap_slope_with_pressure_meV_per_GPa": null, "gap_slope_with_log_volume_eV": null, "least_direct_gap_slope_with_log_volume_eV": -4.19, "hydrostatic_bulk_modulus_GPa": 87.5}, "ground_state": {"method": "r²SCAN", "program": "dft", "energy_above_hull_meV_per_atom": 1, "band_gap_eV": 1.56, "band_gap_with_spin_orbit_eV": 1.53, "magnetic_order": "none"}, "notes_on_the_results": {"notes": ["With 2% less and more volume (steps of 0.02 in ln V), and the shape and atoms relaxed, the pressure changes by +1.81 and −1.69 GPa, which is a bulk modulus of 87.5 GPa. Each 1% of volume changes a by 0.34%, b by 0.40% and c by 0.25%.", "The r²SCAN gap changes by +78 meV when squeezed and by −95 meV when stretched. Those make no single slope, as the top of the valence bands moves to another k-point when stretched. The squeezed side alone gives a dE/d ln V of −3.90 eV and the stretched side −4.76, and neither counts as a result.", "The least direct gap changes by +84 meV when squeezed and by −83 meV when stretched, so its dE/d ln V is −4.19 eV and its dE/dP is 47.9 meV per GPa."]}, "run_times": {"this_property": ["r²SCAN relaxation in a fixed cell, 8 runs (24 atoms, 120 k-points): from 15 s (3 steps) to 60 s (5 steps) on 16 vCPUs (Intel Xeon), summing to 4.9 min.", "r²SCAN single point with band energies, 3 runs (24 atoms, 24 k-points): from 7 s to 14 s (both of those: bands at 36 k-points) on 16 vCPUs, summing to 28 s.", "Together these used 86 vCPU-minutes."]}}